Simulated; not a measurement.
{"material": "amorphous SiO₂/largely crystalline HfO₂ with an oxide layer of 75% B and 25% Zr", "family": "dipole layers between amorphous silica and largely crystalline hafnia", "design": {"dopant": "B", "codopant": "Zr", "share": 25}, "added_cations_1e14_per_cm2": {"B": 5.44, "Zr": 1.81}, "method": "Learned potentials made this structure. NEP89 quenched the two films, and PET-MAD relaxed them, and then, with every mass set to 25 u, melted the middle of the stack at 5000 K, held it at 3200 K for 4.5 ps, cooled it to 1400 K in 9 ps and then to 100 K, and relaxed it. r²SCAN at 500 eV (PAW, Γ point, dipole correction) then relaxed it for up to 12 steps, towards 0.12 eV/Å. Atoms tagged 0 stayed where the potentials put them, and those tagged 2 moved as one body. The undoped stacks' and crystalline oxides' values were calculated beforehand in the DFT code, with the same PAW files. A threshold shift is the vacuum step of a blank, which is the same stack with a layer of HfO₂, less this stack's.", "check_against_measurements": "This method missed its check: for six elements, differences between mean shifts were 0.32 V off, where 0.25 was allowed and predicting no change gives 0.44. That supports a large change's direction, and not its size. The other quantities are unchecked. No measured shift was compared for B. No measured shift was compared for Zr.", "limits": "There is no silicon channel, gate metal or fixed charge, and the layer was put at the interface by hand. The potentials have no explicit long-range electrostatics. PET-MAD's energies favour large dipoles more than r²SCAN's do, so it probably exaggerates differences between layers. The slab's free faces can set its gap. The melt's height is fixed by an assumed volume for each oxide, which the added thickness mostly repeats.", "note": "This is one small glass. Its step scatters from glass to glass by 0.6 to 1.2 V, depending on the layer, so only the mean of many is a prediction. A state's shares are as the DFT code divides it among the atoms, and another division would give other shares.", "zero_of_the_shifts": "The blank only adds HfO₂ to HfO₂, which should shift nothing, yet its vacuum step lies 0.26 ± 0.05 V from that of the stack with no layer, for an unknown cause. So the zero of these shifts is unsure by about that much, and those from the blank were mostly more negative than the measured ones. This layer's mean shift is negative from the blank and positive from the stack with no layer, so the calculation doesn't show which way it moves a threshold.", "threshold_shift_of_all_cells_V": {"mean": -0.006, "standard_error": 0.083, "cells": 126, "mean_from_the_stack_with_no_layer": 0.252}, "r2SCAN": {"vacuum_step_hafnia_less_silica_eV": -0.88, "slab_gap_eV": 4.242, "highest_filled_state_shares": {"O": 0.95, "Si": 0.0, "Hf": 0.05, "B": 0.0, "Zr": 0.0}, "lowest_empty_state_shares": {"O": 0.34, "Si": 0.03, "Hf": 0.1, "B": 0.01, "Zr": 0.52}, "threshold_shift_V": -0.147, "largest_force_left_eV_per_angstrom": 0.103, "dopants": {"B": {"effective_coordination_number": 3.14, "oxygen_bond_angstrom": 1.384, "share_of_its_oxygens_on_Si": 0.4, "share_of_its_oxygens_on_Hf": 0.4}, "Zr": {"effective_coordination_number": 4.69, "oxygen_bond_angstrom": 2.058, "share_of_its_oxygens_on_Si": 0.7, "share_of_its_oxygens_on_Hf": 0.5}}, "Si_O_Si_bridges": 38, "oxygens_on_one_Si": 20, "O_O_bonds": 0}, "structure_from_the_learned_potentials": {"cell_angstrom": [10.5, 10.5, 29.0], "elements": "O Si O Si O O O O O O Si O Si O O O O Si O Si O O O Si O O Si O O O O Si Si Si O O Si O Si O O O O O O O Si Si Si O Si O Si Si O Si O O O O Si O Si Si O O O O O O Si O O Hf O O O O O O O Hf O O Hf O O Hf Hf Hf Hf O O O O O Hf O O O O O Hf O Hf Hf Hf O Hf O Hf Hf O O O Hf O Hf Hf O O O O Hf O O O O O O Hf O O Hf O O Hf O O Hf Hf O O O O O O B O O O O O O B B O Zr B B O O Zr B O", "tags": "100011000101101101011011100110011111000111001110001001111000010000000100112112122211122211122211212112212121122112112112212212222112221121122211111111111111111111111", "positions_angstrom": [[1.851, 2.988, 10.45], [8.499, 0.38, 6.54], [6.005, 5.307, 8.132], [9.253, 5.872, 7.075], [2.69, 8.72, 14.31], [4.223, 4.189, 9.664], [2.183, 1.842, 8.321], [8.112, 10.235, 7.983], [0.698, 2.908, 6.4], [6.281, 8.935, 9.327], [9.8, 2.844, 7.247], [9.477, 1.958, 14.818], [1.048, 1.902, 9.449], [5.594, 0.103, 7.514], [3.599, 0.418, 14.007], [9.416, 10.384, 12.372], [1.512, 9.627, 7.989], [6.385, 8.12, 10.695], [10.091, 1.973, 8.584], [9.09, 6.627, 9.98], [4.472, 2.047, 11.027], [7.318, 10.379, 5.528], [6.624, 0.905, 9.914], [1.594, 5.602, 16.78], [6.468, 9.144, 11.948], [7.854, 5.862, 6.243], [1.434, 7.113, 6.226], [0.701, 7.923, 13.112], [2.85, 8.498, 9.906], [1.994, 0.681, 5.96], [9.397, 4.352, 7.614], [0.919, 6.814, 11.972], [0.078, 0.877, 11.892], [2.181, 1.106, 14.206], [9.029, 5.073, 10.465], [5.006, 7.286, 10.934], [5.011, 2.874, 6.325], [5.503, 6.865, 6.025], [4.252, 7.87, 6.033], [7.749, 7.264, 10.644], [3.633, 9.233, 12.199], [0.689, 0.665, 10.422], [9.069, 6.907, 8.338], [4.816, 9.271, 5.317], [10.468, 7.192, 10.689], [2.528, 6.761, 11.722], [3.446, 3.339, 10.826], [2.5, 8.381, 8.381], [2.096, 2.129, 6.716], [8.59, 2.023, 6.518], [3.541, 7.95, 11.25], [5.71, 4.23, 5.744], [5.738, 3.947, 9.008], [8.439, 2.202, 16.063], [7.952, 3.751, 16.04], [6.104, 2.02, 10.95], [2.06, 2.693, 14.606], [1.685, 7.072, 7.845], [0.053, 6.23, 6.107], [9.991, 10.393, 6.234], [1.025, 9.971, 6.459], [2.992, 5.227, 17.676], [6.66, 10.376, 8.695], [6.28, 5.552, 6.531], [3.852, 8.416, 7.499], [5.303, 1.534, 5.443], [3.381, 3.003, 6.291], [5.571, 2.79, 7.87], [1.128, 8.597, 5.631], [9.784, 2.33, 12.032], [5.718, 0.02, 5.89], [2.946, 6.941, 5.54], [1.37, 0.601, 15.579], [9.882, 6.316, 19.365], [6.389, 9.207, 21.863], [2.821, 2.436, 17.443], [0.888, 2.189, 18.969], [6.387, 3.96, 21.865], [8.175, 0.106, 19.976], [8.14, 3.634, 23.676], [8.139, 8.886, 23.676], [4.637, 5.074, 22.158], [7.604, 8.193, 16.448], [10.194, 8.17, 19.546], [9.451, 1.576, 19.584], [9.888, 9.208, 21.86], [1.146, 1.192, 23.623], [8.138, 10.323, 22.15], [2.869, 1.34, 19.324], [4.46, 3.804, 17.376], [6.375, 1.247, 19.536], [9.891, 1.234, 21.669], [4.64, 1.192, 23.622], [2.885, 3.961, 21.865], [5.143, 9.132, 14.039], [5.813, 7.742, 19.13], [4.64, 10.322, 22.151], [4.792, 2.444, 18.955], [1.136, 3.632, 23.683], [0.522, 5.328, 12.536], [8.114, 6.09, 15.55], [6.388, 6.484, 21.674], [2.888, 7.738, 23.255], [4.767, 8.776, 16.586], [2.888, 2.485, 23.25], [3.012, 4.366, 14.173], [9.889, 2.488, 23.251], [0.619, 4.3, 16.796], [4.627, 9.148, 18.473], [1.134, 8.885, 23.677], [1.138, 5.073, 22.158], [1.212, 9.031, 18.664], [7.844, 2.627, 19.528], [2.891, 1.238, 21.663], [2.95, 7.991, 19.131], [2.874, 6.104, 19.584], [4.634, 3.632, 23.679], [6.498, 5.966, 19.318], [9.417, 4.263, 12.203], [9.891, 3.957, 21.864], [8.131, 1.195, 23.62], [1.207, 10.448, 20.05], [1.144, 6.445, 23.627], [1.137, 10.324, 22.15], [4.608, 5.243, 20.019], [2.893, 6.488, 21.671], [2.887, 9.212, 21.868], [9.888, 6.484, 21.673], [8.14, 6.444, 23.629], [4.602, 0.085, 20.05], [6.402, 9.64, 16.009], [6.386, 1.235, 21.664], [4.64, 8.882, 23.676], [6.389, 7.736, 23.255], [1.302, 0.799, 12.918], [8.25, 5.351, 20.106], [9.889, 7.74, 23.252], [1.095, 5.296, 20.006], [6.181, 0.022, 17.908], [6.386, 2.487, 23.248], [8.14, 5.074, 22.156], [4.638, 6.441, 23.633], [7.332, 9.683, 14.042], [2.867, 10.33, 18.096], [8.344, 6.484, 17.926], [4.445, 3.955, 15.389], [8.326, 4.534, 13.803], [1.369, 8.502, 14.15], [6.833, 1.852, 12.378], [7.272, 1.149, 15.639], [0.942, 6.766, 17.711], [9.318, 1.885, 17.406], [0.505, 8.897, 15.169], [5.969, 4.944, 17.74], [3.714, 9.477, 13.608], [8.026, 6.915, 16.658], [6.638, 3.434, 10.247], [8.202, 0.969, 13.509], [8.13, 4.791, 15.145], [0.688, 9.945, 15.981], [3.405, 4.073, 12.272], [0.207, 9.997, 17.235], [0.912, 2.355, 16.914], [6.263, 9.265, 13.269], [2.079, 5.79, 15.252]]}, "structure_after_r2SCAN": {"cell_angstrom": [10.5, 10.5, 29.0], "elements": "O Si O Si O O O O O O Si O Si O O O O Si O Si O O O Si O O Si O O O O Si Si Si O O Si O Si O O O O O O O Si Si Si O Si O Si Si O Si O O O O Si O Si Si O O O O O O Si O O Hf O O O O O O O Hf O O Hf O O Hf Hf Hf Hf O O O O O Hf O O O O O Hf O Hf Hf Hf O Hf O Hf Hf O O O Hf O Hf Hf O O O O Hf O O O O O O Hf O O Hf O O Hf O O Hf Hf O O O O O O B O O O O O O B B O Zr B B O O Zr B O", "tags": "100011000101101101011011100110011111000111001110001001111000010000000100112112122211122211122211212112212121122112112112212212222112221121122211111111111111111111111", "positions_angstrom": [[1.85, 2.927, 10.468], [8.499, 0.38, 6.54], [6.005, 5.307, 8.132], [9.253, 5.872, 7.075], [2.758, 8.396, 14.259], [4.215, 4.173, 9.656], [2.183, 1.842, 8.321], [8.112, 10.235, 7.983], [0.698, 2.908, 6.4], [6.288, 8.932, 9.325], [9.8, 2.844, 7.247], [9.245, 1.754, 14.963], [1.044, 1.872, 9.446], [5.594, 0.103, 7.514], [3.492, 0.195, 14.059], [9.274, 10.297, 12.258], [1.512, 9.627, 7.989], [6.377, 8.07, 10.664], [10.091, 1.973, 8.584], [9.08, 6.572, 9.978], [4.471, 2.027, 11.014], [7.318, 10.379, 5.528], [6.634, 0.904, 9.91], [1.11, 5.25, 16.71], [6.481, 9.063, 11.941], [7.854, 5.862, 6.243], [1.434, 7.113, 6.226], [0.67, 7.709, 13.216], [2.852, 8.502, 9.898], [1.994, 0.681, 5.96], [9.397, 4.352, 7.614], [0.91, 6.707, 11.977], [0.019, 0.721, 11.835], [2.052, 0.873, 14.098], [9.042, 5.01, 10.451], [4.996, 7.232, 10.882], [5.011, 2.874, 6.325], [5.503, 6.865, 6.025], [4.252, 7.87, 6.033], [7.721, 7.187, 10.612], [3.625, 9.142, 12.185], [0.641, 0.608, 10.359], [9.069, 6.907, 8.338], [4.816, 9.271, 5.317], [10.437, 7.135, 10.729], [2.499, 6.705, 11.652], [3.443, 3.321, 10.823], [2.5, 8.381, 8.381], [2.096, 2.129, 6.716], [8.59, 2.023, 6.518], [3.531, 7.885, 11.214], [5.71, 4.23, 5.744], [5.738, 3.947, 9.008], [8.027, 2.101, 16.051], [7.644, 3.662, 15.894], [6.098, 2.013, 10.94], [1.841, 2.466, 14.285], [1.685, 7.072, 7.845], [0.053, 6.23, 6.107], [9.991, 10.393, 6.234], [1.025, 9.971, 6.459], [2.488, 4.908, 17.644], [6.66, 10.376, 8.695], [6.28, 5.552, 6.531], [3.852, 8.416, 7.499], [5.303, 1.534, 5.443], [3.381, 3.003, 6.291], [5.571, 2.79, 7.87], [1.128, 8.597, 5.631], [9.856, 2.22, 12.106], [5.718, 0.02, 5.89], [2.946, 6.941, 5.54], [1.159, 0.388, 15.416], [9.391, 6.034, 19.302], [5.886, 8.882, 21.792], [2.315, 2.13, 17.372], [0.4, 1.833, 18.924], [5.884, 3.635, 21.793], [7.682, -0.159, 19.895], [7.636, 3.309, 23.604], [7.636, 8.56, 23.605], [4.134, 4.749, 22.087], [7.334, 8.059, 16.448], [9.722, 7.899, 19.41], [8.925, 1.339, 19.565], [9.385, 8.883, 21.789], [0.642, 0.867, 23.552], [7.634, 9.998, 22.079], [2.376, 1.008, 19.254], [3.948, 3.495, 17.373], [5.862, 0.986, 19.503], [9.388, 0.908, 21.598], [4.136, 0.867, 23.551], [2.382, 3.636, 21.794], [5.132, 8.985, 14.003], [5.286, 7.423, 19.01], [4.136, 9.997, 22.08], [4.238, 2.141, 18.971], [0.633, 3.307, 23.612], [0.574, 5.176, 12.484], [7.87, 6.002, 15.454], [5.885, 6.159, 21.602], [2.384, 7.413, 23.183], [4.497, 8.563, 16.452], [2.384, 2.16, 23.179], [2.72, 4.196, 14.101], [9.385, 2.162, 23.18], [0.184, 3.918, 16.663], [4.172, 8.876, 18.327], [0.63, 8.56, 23.606], [0.635, 4.747, 22.086], [0.725, 8.744, 18.51], [7.307, 2.374, 19.57], [2.387, 0.913, 21.592], [2.456, 7.698, 18.946], [2.379, 5.84, 19.518], [4.131, 3.307, 23.607], [6.004, 5.657, 19.252], [9.441, 4.15, 12.167], [9.388, 3.632, 21.793], [7.628, 0.87, 23.549], [0.782, 10.068, 19.959], [0.641, 6.119, 23.556], [0.634, 9.999, 22.078], [4.096, 4.95, 19.944], [2.39, 6.163, 21.599], [2.383, 8.887, 21.797], [9.384, 6.159, 21.602], [7.637, 6.119, 23.557], [4.123, -0.259, 19.969], [6.124, 9.497, 15.988], [5.883, 0.909, 21.593], [4.136, 8.556, 23.605], [5.886, 7.411, 23.184], [1.237, 0.393, 12.815], [7.758, 5.057, 20.033], [9.385, 7.415, 23.181], [0.606, 5.014, 19.94], [5.738, -0.174, 17.838], [5.883, 2.162, 23.177], [7.637, 4.749, 22.084], [4.135, 6.116, 23.561], [7.312, 9.558, 14.067], [2.422, 10.039, 17.961], [7.86, 6.226, 17.865], [4.03, 3.7, 15.401], [8.361, 4.452, 13.751], [1.437, 8.185, 14.246], [6.829, 1.83, 12.366], [6.882, 1.077, 15.561], [0.401, 6.396, 17.621], [8.776, 1.76, 17.45], [0.682, 8.521, 15.385], [5.531, 4.53, 17.737], [3.689, 9.287, 13.602], [7.684, 6.754, 16.61], [6.633, 3.431, 10.249], [8.116, 0.832, 13.493], [7.962, 4.706, 15.055], [0.571, 9.741, 15.929], [3.4, 4.065, 12.252], [-0.126, 9.972, 17.075], [0.401, 1.956, 16.858], [6.27, 9.142, 13.262], [1.674, 5.518, 15.218]]}, "run_times": ["melt and quench of 2 cells with the learned potential PET-MAD, 64 runs (165 atoms): 2,003 to 8,393 s each on 4 vCPUs (AMD EPYC, Intel Xeon).", "r²SCAN relaxation, 128 runs (165 atoms): 113 to 844 s each on 16 vCPUs (AMD EPYC, Intel Xeon).", "HSE06 single point, 4 runs (165 atoms): 447 to 680 s each on 16 vCPUs (AMD EPYC, Intel Xeon)."]}